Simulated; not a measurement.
{"formula": "V2CrIr2CuAl2", "space_group": "P-4m2", "property": "altermagnetism and spin splitting", "method": {"name": "r²SCAN", "program": "dft", "known_error": "Its classing of a given order agreed with a second analysis for all 137 antiferromagnets in our tests, so it is as sure as the calculated order and structure."}, "notes": ["The values leave out spin–orbit coupling.", "The remaining notes are on the crystal's structure and ground state.", "r²SCAN puts the magnetic metals Cr, Fe and Co too low in energy beside many of their compounds, so one that has been made can seem unstable, most of all where that element is among its competing phases.", "r²SCAN can give a metal moments that are too large, or that the real one lacks, and can choose the wrong order."], "structure": {"cell": {"a": 4.192, "c": 6.04}, "sites": [["V", "2g", 0, 0.5, 0.2375], ["Cr", "1a", 0, 0, 0], ["Ir", "1b", 0.5, 0.5, 0], ["Ir", "1d", 0, 0, 0.5], ["Cu", "1c", 0.5, 0.5, 0.5], ["Al", "2g", 0, 0.5, 0.7407]], "relaxed_in": "r²SCAN", "starting_structure": "a calculated one from the Open Quantum Materials Database"}, "values": {"is_altermagnet": false, "largest_spin_moment_within_a_sphere_μB": 1.61}, "ground_state": {"method": "r²SCAN", "program": "dft", "energy_above_hull_meV_per_atom": 62, "magnetic_order": "antiferromagnetic"}, "notes_on_the_results": {"notes": ["In the calculated order, spins are opposed in all of the Cr–V pairs at 2.54 Å. The real crystal's pattern can be another.", "It isn't an altermagnet, since a translation takes one spin's atoms to the other's, which makes the two spins' bands the same at every k-point. None of the orders that were searched is one."]}}